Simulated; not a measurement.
{"formula": "La2PtAg", "space_group": "P2_1/m", "property": "plasma frequency and Fermi velocity", "method": {"name": "r²SCAN", "program": "The DFT code and BoltzTraP2 26.3.1", "known_error": "In our tests on 28 metals, its plasma frequencies missed the measured ones by 13% in the median and were mostly too high, most of all in the magnets Fe and FeSn, at 1.7 and 2.6 times the measured."}, "notes": ["BoltzTraP2 interpolated the bands from 2033 irreducible k-points. The sums over the Fermi surface are at 300 K, without spin–orbit coupling. The plasma frequency is Drude's, unscreened. All electrons are taken to have one mean free path λ, which isn't calculated. Correlations that make electrons heavier are left out."], "structure": {"cell": {"a": 6.179, "b": 4.647, "c": 8.069, "beta": 111.7}, "sites": [["La", "2e", 0.2184, 0.25, 0.4383], ["La", "2e", 0.2407, 0.25, 0.9221], ["Pt", "2e", 0.6762, 0.25, 0.2936], ["Ag", "2e", 0.6741, 0.25, 0.7912]], "relaxed_in": "r²SCAN", "starting_structure": "a calculated one from the Alexandria database"}, "values": {"plasma_frequency_eV": 3.85, "rms_fermi_velocity_1e5_m_per_s": 4.21, "resistivity_times_mean_free_path_1e-16_ohm_m2": 15.0, "lowest_plasma_frequency_eV": 3.38, "highest_plasma_frequency_eV": 4.36, "resistivity_times_mean_free_path_along_best_axis_1e-16_ohm_m2": 12.4, "resistivity_times_mean_free_path_along_worst_axis_1e-16_ohm_m2": 18.8}, "ground_state": {"method": "r²SCAN", "program": "dft", "energy_above_hull_meV_per_atom": 17, "magnetic_order": "none"}, "notes_on_the_results": {"notes": ["The plasma frequency is 4.36 eV along b, 3.76 normal to the bc plane and 3.38 along c, with a root mean square of 3.85. On their own k-mesh, these sums have 0.86 states per eV and atom at the Fermi level.", "The resistivity times λ is 12.4 × 10⁻¹⁶ Ω m² along b, 15.3 normal to the bc plane and 18.8 along c, with a harmonic mean of 15.0.", "The remaining notes are on the crystal's structure and ground state.", "The crystal lies 17 meV per atom above another structure of this formula, one built by analogy with a form of La₂CoAg, in space group P2_1/m too but with its atoms arranged differently."]}, "run_times": {"this_property": ["r²SCAN single point with band energies, 8 runs (8 atoms, 200 k-points): from 16 s (bands at 104 k-points) to 31 s (bands at 1,017 k-points) on 16 vCPUs (AMD EPYC), summing to 2.9 min.", "BoltzTraP2, band interpolation and Boltzmann transport, 4 runs (8 atoms, 6 bands): from 4 s (104 irreducible k-points) to 30 s (2,033 irreducible k-points) on 4 vCPUs (AMD EPYC), summing to 46 s.", "Together these used 50 vCPU-minutes."]}}